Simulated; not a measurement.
{"formula": "Gd2PtAl6Si4", "space_group": "R-3m", "property": "Bader charges", "method": {"name": "r²SCAN, with Bader's analysis of the density", "program": "our DFT code", "known_error": "In our tests on over 100 crystals, our DFT code's and VASP's mean charges of an element differed by 0.01 e in the median, and by about 0.3 e at most, in perchlorates, where our DFT code's match a calculation with all the electrons."}, "notes": ["Sites are numbered by element in the order of the structure's list, and are given only where an element's atoms differ by 0.05 e or more.", "A Bader charge is not an oxidation state: in a salt it's usually smaller, and in an alloy it also counts how the atoms share the space.", "Our own script averages the atoms' charges, and gives any maximum of the density on a bond between two like atoms of a non-metal or metalloid to those atoms.", "Electrons between the atoms, as in an electride, count as an atom's unless the density has a maximum there.", "The values leave out spin–orbit coupling.", "The remaining notes are on the crystal's structure and ground state.", "r²SCAN can choose the wrong magnetic order in a metal."], "caution": "The crystal's structure or ground state is in some doubt; see the notes after the results.", "structure": {"cell": {"a": 4.154, "c": 51.229}, "sites": [["Gd", "6c", 0, 0, 0.4334], ["Pt", "3a", 0, 0, 0], ["Al", "6c", 0, 0, 0.0493], ["Al", "6c", 0, 0, 0.1848], ["Al", "6c", 0, 0, 0.3183], ["Si", "6c", 0, 0, 0.1353], ["Si", "6c", 0, 0, 0.2668]], "relaxed_in": "r²SCAN", "starting_structure": "a measured one from the Crystallography Open Database"}, "values": {"mean_charges_e": {"Gd": 1.52, "Pt": -4.41, "Al": 1.89, "Si": -2.49}, "charges_of_unlike_sites_e": {"Al1": 1.85, "Al2": 1.83, "Al3": 1.99, "Si1": -2.54, "Si2": -2.44}, "mean_basin_volumes_Å3": {"Gd": 18.5, "Pt": 39.1, "Al": 7.7, "Si": 33.2}}, "ground_state": {"method": "r²SCAN", "program": "our DFT code", "energy_above_hull_meV_per_atom": 0, "magnetic_order": "ferromagnetic", "kind_of_order_is_decided_in_this_method": false}, "notes_on_the_results": {"notes": ["The remaining notes are on the crystal's structure and ground state.", "The magnetic order is undecided, since the lowest states are too close to rank with confidence.", "A further run with spin–orbit coupling ended with markedly other moments than the ground state's, which may or may not be the coupling's doing."]}, "run_times": {"this_property": ["Our DFT code, r²SCAN single point with Bader charges (13 atoms, 512 k-points, spin-polarised): 32 s on 16 vCPUs (AMD EPYC)."]}}